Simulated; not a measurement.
{"formula": "CaFe3O5", "space_group": "Cmcm", "property": "electric field gradients and quadrupole couplings", "method": {"name": "r²SCAN+U (U = 2.5 eV on Fe)", "program": "dft", "known_error": "In our tests on 74 crystals, none a known magnet or with a U, 83 quadrupole couplings lay typically 10% from the measured ones, but small ones can be far off, and in four salts with nearly degenerate d orbitals Fe's Mössbauer splittings were mostly 1.6 to 3 times too large."}, "notes": ["The gradients are for atoms at rest. Vzz is the tensor's principal value of largest size. A coupling is the size of eQVzz/h, for the isotope's tabulated quadrupole moment Q (Stone, IAEA, INDC(NDS)-0833, 2021). A site's number counts its element's sites in the structure's order.", "The gradients are those of the magnetic state, whose order, uneven filling of the orbitals or slight distortion can give a site a gradient or an asymmetry that the structure's symmetry forbids. Where it makes a site's atoms differ, the largest is given. An NQR line leaves out the hyperfine field of that order, which would split it.", "The remaining notes are on the crystal's structure and ground state.", "In our tests on oxides, the gap in r²SCAN with a U missed measured ones by 0.5 eV on average, and was about as often too wide as too narrow.", "r²SCAN+U can choose the wrong magnetic order, or give one to a crystal that really has none."], "caution": "Some of these results are doubtful; see the notes after them.", "structure": {"cell": {"a": 3.032, "b": 10.109, "c": 12.584}, "sites": [["Ca", "4c", 0, 0.4785, 0.25], ["Fe", "4a", 0, 0, 0], ["Fe", "8f", 0, 0.2669, 0.6101], ["O", "4c", 0, 0.8074, 0.25], ["O", "8f", 0, 0.0969, 0.1357], ["O", "8f", 0, 0.3485, 0.0528]], "relaxed_in": "r²SCAN+U (U = 2.5 eV on Fe)", "starting_structure": "a measured one from the Crystallography Open Database"}, "values": {"sites": {"Ca": {"Vzz_1e21_V_per_m2": 2.64, "asymmetry": 0.14, "isotope": "43Ca", "quadrupole_coupling_size_MHz": 2.6, "highest_NQR_line_MHz": 0.556}, "Fe1": {"Vzz_1e21_V_per_m2": 7.51, "asymmetry": 0.37}, "Fe2": {"Vzz_1e21_V_per_m2": 2.4, "asymmetry": 0.17}, "O1": {"Vzz_1e21_V_per_m2": 5.09, "asymmetry": 0.8, "Vzz_axis": "along c", "isotope": "17O", "quadrupole_coupling_size_MHz": 3.15, "highest_NQR_line_MHz": 0.861}, "O2": {"Vzz_1e21_V_per_m2": -2.46, "asymmetry": 0.58, "Vzz_axis": "at 37° to its shortest bond (to Fe)", "isotope": "17O", "quadrupole_coupling_size_MHz": 1.52, "highest_NQR_line_MHz": 0.432}, "O3": {"Vzz_1e21_V_per_m2": -2.06, "asymmetry": 0.48, "Vzz_axis": "towards a neighbouring Fe", "isotope": "17O", "quadrupole_coupling_size_MHz": 1.27, "highest_NQR_line_MHz": 0.367}}}, "ground_state": {"method": "r²SCAN+U", "program": "dft", "energy_above_hull_meV_per_atom": 0, "magnetic_order": "antiferromagnetic"}, "notes_on_the_results": {"notes": ["By Löwdin's projections, O1's p orbital along the axis of Vzz holds 1.65 electrons, and the two across it 1.74 each on average; O2's p orbital along the axis of Vzz holds 1.75 electrons, and the two across it 1.72 each on average; O3's p orbital along the axis of Vzz holds 1.77 electrons, and the two across it 1.73 each on average. These counts move charge from anions to cations, so they compare only between sites with like neighbours, and to about 0.03 electron. So small an imbalance says little about the gradient.", "Where the asymmetry is near 1, Vzz's sign and axis say little.", "The remaining notes are on the crystal's structure and ground state.", "The lowest calculated mixture of competing phases rests on the fitted energy of Fe, with which that metal's compounds are usually off by 0.1 eV for each of its atoms, and seldom by over 0.3. Alloys and other metal-rich compounds of Fe are left out in r²SCAN+U, and one of them might lower the mixture.", "In its magnetic order, a distortion shifts atoms by up to 0.01 Å, which is averaged out in the structure that is given.", "The electrons with a U may settle in several states, and this is the lowest that a search found in this cell."]}, "run_times": {"this_property": ["r²SCAN+U single point with electric field gradients (36 atoms, 96 k-points, spin-polarised): 60 s on 16 vCPUs (AMD EPYC).", "r²SCAN+U single point (36 atoms, 96 k-points, spin-polarised): 2.7 min on 16 vCPUs (Intel Xeon).", "Together these used 59 vCPU-minutes."]}}